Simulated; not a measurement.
{"formula": "Sc5ZrGa6", "space_group": "Cmmm", "property": "optical response and colour of a metal", "method": {"name": "r²SCAN", "program": "dft", "known_error": "In our tests on 21 metals, its reflectance near 633 nm missed the measured one by 4 percentage points in the median, but by 19 to 28 in copper, TiN and AuAl₂, and in an earlier test by 38 in VN."}, "notes": ["The spectrum is that of independent particles, without local fields or spin–orbit coupling. The free electrons' damping isn't calculated, but taken as 0.1 eV. The transitions between bands are smeared by 0.1 eV, and their lifetimes, which would smooth peaks and dips, are left out.", "A reflectance is a flat surface's at normal incidence, and the colour is that of its mirror reflection in daylight. They and ε are means over polarisations. The film is free-standing and has that mean ε, and the sunlight is AM1.5G. The sphere is far smaller than the wavelength, and a value for a range is a mean over photon energy.", "The lowest plasmon is taken as the first energy at which ε₁ rises through zero with an ε₂ under 2, or under 5 if that zero is sharp. The strongest peak of energy loss can lie far higher. Over 8 eV ε₁ often grazes zero, so the plasmon can be many eV wide, and another zero could have counted. Its energy hasn't been tested against measurement."], "structure": {"cell": {"a": 4.73, "b": 14.162, "c": 6.694}, "sites": [["Sc", "2a", 0, 0, 0], ["Sc", "4i", 0, 0.3321, 0], ["Sc", "4j", 0, 0.3354, 0.5], ["Zr", "2d", 0, 0, 0.5], ["Ga", "4l", 0, 0.5, 0.2457], ["Ga", "8n", 0, 0.1676, 0.2501]], "relaxed_in": "r²SCAN", "starting_structure": "a calculated one from the Alexandria database"}, "values": {"unscreened_plasma_energy_of_free_electrons_eV": 3.48, "least_unscreened_plasma_energy_over_polarisations_eV": 3.28, "polarisation_of_plasmon_and_onset": "along a", "lowest_plasmon_eV": 14.62, "interband_onset_eV": null, "reflectance_percent": {"450 nm": 54, "550 nm": 58, "633 nm": 60, "650 nm": 60}, "permittivity_at_633_nm": {"ε1": -2.3, "ε2": 27}, "interband_ε2": {"0.5 eV": 32, "0.75 eV": 26, "1 eV": 26, "1.25 eV": 35, "1.5 eV": 36, "2 eV": 26, "3 eV": 17, "5 eV": 7.8}, "plasmonic_quality_−ε1/ε2_at_633_nm": 0.09, "colour_CIELAB": {"L*": 81, "a*": 0, "b*": 3, "C*": 3}, "sunlight_absorbed_by_an_opaque_piece_percent": 41, "daylight_through_a_10_nm_film_percent": 19, "width_of_hyperbolic_range_eV": 0.0, "absorption_of_a_small_sphere_in_water_um2_per_um3": {"400 to 700 nm": 13, "700 to 1350 nm": 3.8}, "mean_interband_ε2_from_800_to_2500_nm": 30}, "ground_state": {"method": "r²SCAN", "program": "dft", "energy_above_hull_meV_per_atom": 92, "magnetic_order": "none"}, "notes_on_the_results": {"notes": ["The free electrons' plasma energy is 3.48 eV (3.7 along a, 3.4 along b and 3.3 along c). The plasmon is given for light polarised along a, where the crystal conducts best. That polarisation's ε₁ first rises through zero at 0.79 eV, but with an ε₂ of 31 that is too damped to count as a plasmon. The lowest zero that is sharp, or has little loss, is the plasmon at 14.62 eV.", "Up to 8 eV, the mean ε₂ of the transitions between bands has local peaks of 37 at 1.4 eV and 12 at 6.0 eV. For light polarised along a, the ε₂ of the transitions between bands is already over 1 at 0.3 eV, the lowest energy that is looked at, so no onset is given. A clear window, in which it stays under 1 just above the plasmon, is looked for only where the plasmon lies under 5 eV.", "Between 0.5 and 5 eV, a small sphere of it in water absorbs with its most prominent peak at 4.58 eV, where its cross-section for each volume is 69 μm² per μm³ and ε is −1.8 + 6.6i for the polarisation that absorbs most. The sphere's plasmon needs ε₁ near −3.5 and a small ε₂.", "From 1.71 eV to 1.80 eV, ε₁ is negative for one polarisation and positive for another, and that is the widest of several such stretches. But to count as hyperbolic it has to be larger in size than ε₂ in both, and no such range is 0.05 eV wide. Within that stretch it comes nearest at 1.76 eV, where ε is −0.16 + 30i along a, −0.59 + 31i along b and 0.51 + 31i along c."]}, "run_times": {"this_property": ["r²SCAN single point with independent-particle optics (12 atoms, 270 k-points, 135-point k-mesh for the optics, 170 bands, k·p interpolation between the k-points): 2.9 min on 4 vCPUs (AMD EPYC)."]}}